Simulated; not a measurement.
{"series": "Ions by the loss of OMe from Mo(OMe)ₙ, in the gas", "what_changes": "the number of OMe ligands, n", "about": "These values are gathered from the members' own records, and the series may have further members that aren't given here. A pair of members is compared in the methods that have both. The methods disagree on it if two put it in opposite orders, each by more than any stated margin, and it's otherwise too close to tell if one is within that margin. Signs are counted likewise. A percentage is null where the mean size is within the margin. Agreement between methods doesn't show that they're right.", "quantities": [{"quantity": "the threshold at 0 K of dissociative attachment, with the electron on what is lost, in eV", "methods_and_checks": ["A threshold is the least energy that an electron has to bring for the parts at rest, with no barrier or resonance calculated, and a negative one means that the step gives out energy. Single points in PySCF, in a triple-zeta basis with diffuse functions (quadruple zeta for CCSD(T)), on ωB97X-D3(BJ) structures, with a shared spin–orbit shift and, unless the value is vertical, zero-point energy. A member may never have been made. Each ion has the lowest form that any start reached. Other isomers weren't searched for, and may lie lower. Thresholds of attachment aren't checked against measurements."], "members": [{"member": "e⁻ + Mo(OMe) → Mo + OCH3⁻", "ωB97M-V": 1.55, "PBE0-D3(BJ)": 1.5, "r²SCAN-D4": 1.53, "B2GP-PLYP-D3(BJ)": 1.64, "CCSD(T)": 1.52}, {"member": "e⁻ + Mo(OMe)3 → Mo(OMe)2 + OCH3⁻", "note": "The methods disagree on the spin of Mo(OMe)2: the quintet is lower in PBE0-D3(BJ) and r²SCAN-D4, by up to 0.38 eV. The relaxed Mo(OMe)2 is taken as the triplet in every method.", "ωB97M-V": 2.36, "PBE0-D3(BJ)": 2.74, "r²SCAN-D4": 2.82, "B2GP-PLYP-D3(BJ)": 2.46, "CCSD(T)": 2.43}, {"member": "e⁻ + Mo(OMe)4 → Mo(OMe)3 + OCH3⁻", "note": "The methods disagree on the spin of Mo(OMe)4: the triplet is lower in PBE0-D3(BJ) and r²SCAN-D4, by up to 0.09 eV. The relaxed Mo(OMe)4 is taken as the singlet in every method.", "ωB97M-V": 1.68, "PBE0-D3(BJ)": 1.55, "r²SCAN-D4": 1.73, "B2GP-PLYP-D3(BJ)": 1.82}], "agreement": {"margin": 0.05, "all methods": {"on_each_member's_sign": {"agree": 3, "disagree": 0}, "on_each_pair's_order": {"agree": 2, "disagree": 0, "too_close_to_tell": 1}}, "PBE0-D3(BJ) against ωB97M-V": {"on_each_member's_sign": {"agree": 3, "disagree": 0}, "on_each_pair's_order": {"agree": 2, "disagree": 0, "too_close_to_tell": 1}, "mean_difference": 0.0667, "mean_absolute_difference_as_percent_of_the_mean_size": 10.0, "mean_absolute_difference_in_changes_between_members_as_percent_of_their_mean_size": 63.0}, "r²SCAN-D4 against ωB97M-V": {"on_each_member's_sign": {"agree": 3, "disagree": 0}, "on_each_pair's_order": {"agree": 3, "disagree": 0}, "mean_difference": 0.163, "mean_absolute_difference_as_percent_of_the_mean_size": 9.5, "mean_absolute_difference_in_changes_between_members_as_percent_of_their_mean_size": 59.3}, "B2GP-PLYP-D3(BJ) against ωB97M-V": {"on_each_member's_sign": {"agree": 3, "disagree": 0}, "on_each_pair's_order": {"agree": 3, "disagree": 0}, "mean_difference": 0.11, "mean_absolute_difference_as_percent_of_the_mean_size": 5.9, "mean_absolute_difference_in_changes_between_members_as_percent_of_their_mean_size": 6.2}, "CCSD(T) against ωB97M-V": {"on_each_member's_sign": {"agree": 2, "disagree": 0}, "on_each_pair's_order": {"agree": 1, "disagree": 0}, "mean_difference": 0.02, "mean_absolute_difference_as_percent_of_the_mean_size": 2.6, "mean_absolute_difference_in_changes_between_members_as_percent_of_their_mean_size": 12.3}}}, {"quantity": "the threshold at 0 K of dissociative ionisation, in eV", "methods_and_checks": ["A threshold is the least energy that an electron has to bring for the parts at rest, with no barrier or resonance calculated, and a negative one means that the step gives out energy. Single points in PySCF, in a triple-zeta basis with diffuse functions (quadruple zeta for CCSD(T)), on ωB97X-D3(BJ) structures, with a shared spin–orbit shift and, unless the value is vertical, zero-point energy. A member may never have been made. Each ion has the lowest form that any start reached. Other isomers weren't searched for, and may lie lower. The check that follows covers only the members that are marked as within it. On 16 measured thresholds of dissociative ionisation (of halomethanes, three hydrides and three carbonyls), ωB97M-V is off by a mean of 0.25 eV (2.1%), which passes the limit of 3% that was set beforehand, as do its trends."], "members": [{"member": "e⁻ + Mo(OMe) → Mo⁺ + OCH3 + 2 e⁻", "ωB97M-V": 9.93, "PBE0-D3(BJ)": 10.07, "r²SCAN-D4": 10.4, "B2GP-PLYP-D3(BJ)": 10.11, "CCSD(T)": 10.15}, {"member": "e⁻ + Mo(OMe)4 → Mo(OMe)3⁺ + OCH3 + 2 e⁻", "note": "The methods disagree on the spin of Mo(OMe)4: the triplet is lower in PBE0-D3(BJ) and r²SCAN-D4, by up to 0.09 eV. The relaxed Mo(OMe)4 is taken as the singlet in every method. The methods disagree on the spin of Mo(OMe)3⁺: the triplet is lower in PBE0-D3(BJ) and r²SCAN-D4, by up to 0.05 eV. The relaxed Mo(OMe)3⁺ is taken as the singlet in every method.", "ωB97M-V": 9.56, "PBE0-D3(BJ)": 9.52, "r²SCAN-D4": 9.59, "B2GP-PLYP-D3(BJ)": 9.5}], "agreement": {"margin": 0.05, "all methods": {"on_each_member's_sign": {"agree": 2, "disagree": 0}, "on_each_pair's_order": {"agree": 1, "disagree": 0}}, "PBE0-D3(BJ) against ωB97M-V": {"on_each_member's_sign": {"agree": 2, "disagree": 0}, "on_each_pair's_order": {"agree": 1, "disagree": 0}, "mean_difference": 0.05, "mean_absolute_difference_as_percent_of_the_mean_size": 0.9, "mean_absolute_difference_in_changes_between_members_as_percent_of_their_mean_size": 48.6}, "r²SCAN-D4 against ωB97M-V": {"on_each_member's_sign": {"agree": 2, "disagree": 0}, "on_each_pair's_order": {"agree": 1, "disagree": 0}, "mean_difference": 0.25, "mean_absolute_difference_as_percent_of_the_mean_size": 2.6, "mean_absolute_difference_in_changes_between_members_as_percent_of_their_mean_size": 118.9}, "B2GP-PLYP-D3(BJ) against ωB97M-V": {"on_each_member's_sign": {"agree": 2, "disagree": 0}, "on_each_pair's_order": {"agree": 1, "disagree": 0}, "mean_difference": 0.06, "mean_absolute_difference_as_percent_of_the_mean_size": 1.2, "mean_absolute_difference_in_changes_between_members_as_percent_of_their_mean_size": 64.9}}}, {"quantity": "the threshold at 0 K of dissociative attachment, with the electron on what remains, in eV", "methods_and_checks": ["A threshold is the least energy that an electron has to bring for the parts at rest, with no barrier or resonance calculated, and a negative one means that the step gives out energy. Single points in PySCF, in a triple-zeta basis with diffuse functions (quadruple zeta for CCSD(T)), on ωB97X-D3(BJ) structures, with a shared spin–orbit shift and, unless the value is vertical, zero-point energy. A member may never have been made. Each ion has the lowest form that any start reached. Other isomers weren't searched for, and may lie lower. Thresholds of attachment aren't checked against measurements."], "members": [{"member": "e⁻ + Mo(OMe) → Mo⁻ + OCH3", "ωB97M-V": 2.39, "PBE0-D3(BJ)": 2.53, "r²SCAN-D4": 2.6, "B2GP-PLYP-D3(BJ)": 2.57, "CCSD(T)": 2.36}, {"member": "e⁻ + Mo(OMe)4 → Mo(OMe)3⁻ + OCH3", "note": "The methods disagree on the spin of Mo(OMe)4: the triplet is lower in PBE0-D3(BJ) and r²SCAN-D4, by up to 0.09 eV. The relaxed Mo(OMe)4 is taken as the singlet in every method.", "ωB97M-V": 2.72, "PBE0-D3(BJ)": 2.64, "r²SCAN-D4": 2.79, "B2GP-PLYP-D3(BJ)": 2.93}], "agreement": {"margin": 0.05, "all methods": {"on_each_member's_sign": {"agree": 2, "disagree": 0}, "on_each_pair's_order": {"agree": 1, "disagree": 0}}, "PBE0-D3(BJ) against ωB97M-V": {"on_each_member's_sign": {"agree": 2, "disagree": 0}, "on_each_pair's_order": {"agree": 1, "disagree": 0}, "mean_difference": 0.03, "mean_absolute_difference_as_percent_of_the_mean_size": 4.3, "mean_absolute_difference_in_changes_between_members_as_percent_of_their_mean_size": 66.7}, "r²SCAN-D4 against ωB97M-V": {"on_each_member's_sign": {"agree": 2, "disagree": 0}, "on_each_pair's_order": {"agree": 1, "disagree": 0}, "mean_difference": 0.14, "mean_absolute_difference_as_percent_of_the_mean_size": 5.5, "mean_absolute_difference_in_changes_between_members_as_percent_of_their_mean_size": 42.4}, "B2GP-PLYP-D3(BJ) against ωB97M-V": {"on_each_member's_sign": {"agree": 2, "disagree": 0}, "on_each_pair's_order": {"agree": 1, "disagree": 0}, "mean_difference": 0.195, "mean_absolute_difference_as_percent_of_the_mean_size": 7.6, "mean_absolute_difference_in_changes_between_members_as_percent_of_their_mean_size": 9.1}}}]}